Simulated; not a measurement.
{"formula": "InN", "space_group": "P6_3mc", "property": "the bulk modulus, at the volume where the RPA's energy is least", "method": {"name": "the RPA on the bulk modulus, starting from the crystal as relaxed in r²SCAN", "program": "VASP 6.6.1; our DFT code", "by_quantity": ["bulk modulus: RPA"], "in_general": "Exact exchange plus correlation in the random-phase approximation (RPA), on r²SCAN's orbitals, at five volumes, without vibrations. The ground state's own method gives the curve's shape. Against measurements listed by Goldzak et al. (2022) and Levämäki et al. (2014), it missed on average by 2% for seven simple insulators, 4% for ten nonmagnetic transition metals and 7% for five soft metals. r²SCAN missed by 3, 8 and 6%. VASP gives the exchange and correlation energies, or our DFT code for a soft metal, and in a check the other repeats them. Our own scripts choose the cells, combine and extrapolate the runs, and fit the curve.", "caveats": ["The error is judged from the energies' scatter and their changes with the settings, and from the error of the volume, on which a modulus depends steeply. It leaves out the RPA's own error."]}, "notes": ["VASP calculated the energy by the RPA, with exact exchange, on r²SCAN's orbitals, at 12.77, 14.11, 15.59, 17.23 and 19.04 Å³ per atom. The cell's shape changes as it does under a slight pressure in r²SCAN. At each volume, r²SCAN relaxed the atoms.", "The error is judged from the energies' scatter and their changes with the settings, and from the error of the volume, on which a modulus depends steeply. It leaves out the RPA's own error. The calculations went as far as 100 k-points."], "structure": {"cell": {"a": 3.548, "c": 5.722}, "sites": [["In", "2b", "1/3", "2/3", 0], ["N", "2b", "1/3", "2/3", 0.3794]], "relaxed_in": "r²SCAN", "starting_structure": "a measured one from the Crystallography Open Database"}, "values": {"bulk_modulus_by_the_RPA_in_GPa": 141}, "notes_on_the_results": {"notes": ["Bulk modulus by the RPA: 141 ± 12 GPa, at zero pressure and without vibrations. That is at 15.52 Å³ per atom, where its energy is least.", "From the same cells r²SCAN gives 140 GPa, at its own 15.59 Å³ per atom. The two methods' own moduli differ by no more than the error, so this doesn't settle which is the larger.", "At those volumes the RPA's energy lies 308, 66, 0, 69 and 239 meV per atom above the lowest of them, and r²SCAN's figures are 323, 74, 0, 63 and 229.", "r²SCAN's curve is scaled and tilted to fit the RPA's energies, which scatter about it by 1.4 meV per atom. The symmetry is kept, so nothing here tests whether the crystal is stable."], "on_the_method": {"uncertainty_of_the_calculation": {"bulk modulus": "11 GPa"}}}, "run_times": {"this_calculation": ["Our DFT code, r²SCAN relaxation in a fixed cell, 7 runs (4 atoms, 4,332 k-points): from 8 s (1 step) to 15 s (3 steps) on 16 vCPUs, summing to 82 s."]}}